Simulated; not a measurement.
{"formula": "Sr5Mg4Ga", "space_group": "P4/mmm", "property": "optical response and colour of a metal", "method": {"name": "r²SCAN", "program": "dft", "known_error": "In our tests on 21 metals, its reflectance near 633 nm missed the measured one by 4 percentage points in the median, but by 19 to 28 in copper, TiN and AuAl₂, and in an earlier test by 38 in VN."}, "notes": ["The spectrum is that of independent particles, without local fields or spin–orbit coupling. The free electrons' damping isn't calculated, but taken as 0.1 eV. The transitions between bands are smeared by 0.1 eV, and their lifetimes, which would smooth peaks and dips, are left out.", "A reflectance is a flat surface's at normal incidence, and the colour is that of its mirror reflection in daylight. They and ε are means over polarisations. The film is free-standing and has that mean ε, and the sunlight is AM1.5G. The sphere is far smaller than the wavelength, and a value for a range is a mean over photon energy. The dip is the lowest clear local minimum from 390 to 750 nm, and its place is only rough.", "The lowest plasmon is taken as the first energy at which ε₁ rises through zero with an ε₂ under 2, or under 5 if that zero is sharp. The strongest peak of energy loss can lie far higher. Over 8 eV ε₁ often grazes zero, so the plasmon can be many eV wide, and another zero could have counted. Its energy hasn't been tested against measurement."], "structure": {"cell": {"a": 4.067, "c": 21.231}, "sites": [["Sr", "1a", 0, 0, 0], ["Sr", "2g", 0, 0, 0.2066], ["Sr", "2g", 0, 0, 0.4136], ["Mg", "2h", 0.5, 0.5, 0.1029], ["Mg", "2h", 0.5, 0.5, 0.3091], ["Ga", "1d", 0.5, 0.5, 0.5]], "relaxed_in": "r²SCAN", "starting_structure": "a calculated one from the Alexandria database"}, "values": {"unscreened_plasma_energy_of_free_electrons_eV": 3.9, "least_unscreened_plasma_energy_over_polarisations_eV": 3.34, "polarisation_of_plasmon_and_onset": "across c", "lowest_plasmon_eV": 9.61, "interband_onset_eV": null, "reflectance_percent": {"450 nm": 57, "550 nm": 63, "633 nm": 54, "650 nm": 54}, "permittivity_at_633_nm": {"ε1": -4.4, "ε2": 12}, "dip_in_reflectance": {"wavelength_nm": 660, "reflectance_percent": 53}, "interband_ε2": {"0.5 eV": 65, "0.75 eV": 23, "1 eV": 14, "1.25 eV": 13, "1.5 eV": 10, "2 eV": 12, "3 eV": 5.2, "5 eV": 1.8}, "plasmonic_quality_−ε1/ε2_at_633_nm": 0.38, "colour_CIELAB": {"L*": 82, "a*": -6, "b*": 3, "C*": 7}, "sunlight_absorbed_by_an_opaque_piece_percent": 34, "daylight_through_a_10_nm_film_percent": 37, "width_of_hyperbolic_range_eV": 0.0, "absorption_of_a_small_sphere_in_water_um2_per_um3": {"400 to 700 nm": 35, "700 to 1350 nm": 8.8}, "mean_interband_ε2_from_800_to_2500_nm": 20}, "ground_state": {"method": "r²SCAN", "program": "dft", "energy_above_hull_meV_per_atom": 54, "magnetic_order": "none"}, "notes_on_the_results": {"notes": ["The free electrons' plasma energy is 3.90 eV (4.1 across c and 3.3 along c). The plasmon is given for light polarised across c, where the crystal conducts best. With the transitions between bands, the lowest plasmon lies at 9.61 eV, where that polarisation's ε₁ rises through zero and ε₂, with the free electrons' part, is 0.22.", "For light polarised across c, the ε₂ of the transitions between bands is already over 1 at 0.3 eV, the lowest energy that is looked at, so no onset is given. A clear window, in which it stays under 1 just above the plasmon, is looked for only where the plasmon lies under 5 eV.", "At 633 nm, depending on the polarisation, it reflects 52% across c and 59% along c, a contrast of 7 points.", "Between 0.5 and 5 eV, a small sphere of it in water absorbs with its most prominent peak at 4.50 eV, where its cross-section for each volume is 176 μm² per μm³ and ε is −2.8 + 2.3i for the polarisation that absorbs most. The sphere's plasmon needs ε₁ near −3.5 and a small ε₂."]}, "run_times": {"this_property": ["r²SCAN single point with independent-particle optics (10 atoms, 162 k-points, 173 bands, k·p interpolation between the k-points): 1.8 min on 4 vCPUs (AMD EPYC)."]}}